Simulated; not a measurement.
{"formula": "La6Ir4Ag", "space_group": "Cmcm", "property": "plasma frequency and Fermi velocity", "method": {"name": "r²SCAN", "program": "The DFT code and BoltzTraP2 26.3.1", "known_error": "In our tests on 28 metals, its plasma frequencies missed the measured ones by 13% in the median and were mostly too high, most of all in the magnets Fe and FeSn, at 1.7 and 2.6 times the measured."}, "notes": ["BoltzTraP2 interpolated the bands from 3360 irreducible k-points. The sums over the Fermi surface are at 300 K, without spin–orbit coupling. The plasma frequency is Drude's, unscreened. All electrons are taken to have one mean free path λ, which isn't calculated. Correlations that make electrons heavier are left out."], "values": {"plasma_frequency_eV": 2.47, "rms_fermi_velocity_1e5_m_per_s": 3.53, "resistivity_times_mean_free_path_1e-16_ohm_m2": 30.8, "lowest_plasma_frequency_eV": 2.04, "highest_plasma_frequency_eV": 3.01, "resistivity_times_mean_free_path_along_best_axis_1e-16_ohm_m2": 20.7, "resistivity_times_mean_free_path_along_worst_axis_1e-16_ohm_m2": 49.9}, "structure": {"cell": {"a": 4.229, "b": 13.946, "c": 21.217}, "sites": [["La", "4a", 0, 0, 0], ["La", "4c", 0, 0.171, 0.25], ["La", "8f", 0, 0.2674, 0.5824], ["La", "8f", 0, 0.4648, 0.1539], ["Ir", "8f", 0, 0.0997, 0.1308], ["Ir", "8f", 0, 0.3641, 0.044], ["Ag", "4c", 0, 0.847, 0.25]], "relaxed_in": "r²SCAN", "starting_structure": "a calculated one from the Alexandria database"}, "ground_state": {"method": "r²SCAN", "program": "dft", "energy_above_hull_meV_per_atom": 45, "magnetic_order": "none"}, "notes_on_the_results": {"notes": ["The plasma frequency is 3.01 eV along c, 2.26 along a and 2.04 along b, with a root mean square of 2.47. On their own k-mesh, these sums have 0.53 states per eV and atom at the Fermi level.", "The resistivity times λ is 20.7 × 10⁻¹⁶ Ω m² along c, 34.6 along a and 49.9 along b, with a harmonic mean of 30.8."]}, "run_times": {"this_property": ["r²SCAN single point with band energies, 18 runs (22 atoms, 80 k-points): from 19 s (bands at 44 k-points) to 4.1 min (bands at 560 k-points) on 16 vCPUs, summing to 44 min.", "BoltzTraP2, band interpolation and Boltzmann transport, 5 runs (22 atoms, 10 bands): from 2 s (44 irreducible k-points) to 9 s (1,251 irreducible k-points) on 4 vCPUs (Intel Xeon), summing to 19 s.", "BoltzTraP2, band interpolation and Boltzmann transport (22 atoms, 10 bands, 3,360 irreducible k-points): 43 s on 32 vCPUs (AMD EPYC).", "Together these used 12 vCPU-hours."]}}